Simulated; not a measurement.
{"formula": "Ca2MnP2", "space_group": "Ibam", "property": "refractive index and optical absorption", "method": {"name": "r²SCAN by independent particles, moved to HSE06's gap, without excitons, local fields, phonons or spin–orbit coupling", "program": "dft", "known_error": "We have no test on magnets, and in our tests on 54 other crystals with direct gaps over 1.2 eV, it missed the refractive index measured below the gap by 3% on average."}, "notes": ["In a magnet one shift for all transitions is crude, and those within an ion's own shell, which colour many such crystals, are missing.", "The onsets share the error of HSE06's gap. In our tests on 44 magnetic insulators of 3d metals, HSE06 missed the measured gap, mostly an edge of absorption, by 0.7 eV on average, and was usually too wide.", "The remaining notes are on the crystal's structure and ground state.", "r²SCAN can choose the wrong magnetic order, or give one to a crystal that really has none."], "caution": "Some of these results are doubtful; see the notes after them.", "structure": {"cell": {"a": 6.435, "b": 11.781, "c": 5.842}, "sites": [["Ca", "8j", 0.1761, 0.3571, 0], ["Mn", "4a", 0, 0, 0.25], ["P", "8j", 0.2218, 0.1121, 0]], "relaxed_in": "r²SCAN", "starting_structure": "a calculated one from the Alexandria database"}, "values": {"refractive_index_at_long_wavelengths": 2.86, "electronic_permittivity": 8.21, "refractive_index_at_589_nm": 3.47, "refractive_index_at_589_nm_by_polarisation": {"along a": 3.51, "along b": 3.28, "along c": 3.62}, "birefringence_at_long_wavelengths": 0.179, "birefringence_at_589_nm": 0.342, "abbe_number": null, "onset_of_direct_absorption_at_1_per_μm_eV": 2.25, "onset_above_band_gap_eV": 0.3, "onset_of_direct_absorption_at_10_per_μm_eV": 2.42, "direct_absorption_at_589_nm_per_μm": 0.03, "efficiency_of_an_ideal_solar_cell_0.5_μm_thick_by_direct_absorption_percent": 15.2}, "ground_state": {"method": "r²SCAN", "program": "dft", "energy_above_hull_meV_per_atom": 0, "magnetic_order": "antiferromagnetic"}, "notes_on_the_results": {"notes": ["Every transition is moved up by 0.61 eV, which makes the least direct gap 2.05 eV, as in HSE06. The band gap in HSE06 is 1.96 eV, and without phonons nothing is absorbed between the two.", "The transition across r²SCAN's least direct gap is forbidden or nearly so: its Kane energy 2|p|²/m is under 0.01 eV. The first transition at that point whose mean Kane energy is 1 eV or more lies 1.11 eV higher.", "The polarisations' onsets lie close together: their spread, from where one reaches 1 per μm to where all do, is 0.08 eV.", "Up to 9 eV, the mean ε₂, smoothed by 0.1 eV, has peaks of 9.4 at 3.0 eV and 10 at 4.0 eV.", "Light of 589 nm lies above the direct gap, so the index there is the real part of a complex one, which we haven't tested and which can change fast with the wavelength. The mean index rises by 0.7663 from 656 to 486 nm, for an Abbe number of 3.2, which doesn't count, since the crystal absorbs at or near those wavelengths.", "Sunlight (AM1.5G) offers 15.6 mA/cm² above the band gap of 1.96 eV, of which a film 500 nm thick on a mirror, with no reflection at its front, absorbs 10.0 by direct transitions. With only the radiative loss of a perfect absorber with that gap, a film's efficiency would be 15.2%.", "The order of its spins splits polarisations that the given structure makes alike, so the spread of the onsets is unsure, and the birefringence may owe something to that order.", "The remaining notes are on the crystal's structure and ground state.", "Without a U, the gap in r²SCAN of a compound with moments on an open d shell can be several times too narrow."]}, "run_times": {"this_property": ["HSE06 single point with band energies (20 atoms, 25 k-points, bands at 6 k-points, spin-polarised): 65 s on 16 vCPUs (AMD EPYC).", "r²SCAN single point with independent-particle optics (20 atoms, 120 k-points, 60-point k-mesh for the optics, 233 bands, k·p interpolation between the k-points, spin-polarised): 2.2 min on 16 vCPUs (AMD EPYC).", "r²SCAN single point with independent-particle optics (20 atoms, 120 k-points, 1 k-point for the optics, 89 empty bands, spin-polarised): 72 s on 16 vCPUs (Intel Xeon).", "Together these used 72 vCPU-minutes."]}}